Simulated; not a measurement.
{"formula": "CsCrPuO6", "space_group": "Imma", "property": "magnetic ground state among collinear orders", "method": {"name": "r²SCAN", "program": "dft", "known_error": "On compounds of Ce, Yb and the actinides in our tests, it told rightly whether a magnet has a net moment or is an antiferromagnet in 29 of 41, and gave moments to 30 of 43 that have no magnetic order."}, "notes": ["The moments are spins alone, and a site's is that within a sphere whose radius is about 0.4 of its atom's shortest bond.", "A label such as O1 counts that element's sites, in the structure's order.", "The values with spin–orbit coupling rest on a further run, with no atom moved and the spins started along c. All the others leave it out. A small change in an actinide's spin doesn't show that the coupling matters little.", "The polarisation is averaged over about 0.1 eV.", "A partly filled 5f shell has several states in r²SCAN, and a calculation can end in one that is up to 0.1 eV per atom above the lowest, with another gap and another ranking of the magnetic orders.", "The moments on plutonium are the spins alone, without the orbital moment, which opposes the spin and is usually as large or larger. The real moments on plutonium, and their order, may be quite different, or they may vanish.", "Without a U, r²SCAN can turn an insulating oxide or halide with moments into a metal.", "r²SCAN can give a metal moments that are too large, or that the real one lacks, and can choose the wrong order."], "caution": "Some of these results are doubtful; see the notes after them.", "values": {"magnetic_order": "ferromagnetic", "kind_of_order_is_decided_in_this_method": true, "net_moment_μB_per_formula_unit": 3.0, "magnetisation_T": 0.25, "site_moments_μB": {"Cr": 1.59, "Pu": 1.4, "O1": -0.21, "O2": -0.11, "O3": -0.09}, "spin_polarisation_at_fermi_level_percent": 100, "whole_band_gap_of_the_insulating_spin_eV": 1.61, "with_spin_orbit": {"sizes_of_spin_moments_μB": {"Cr": 1.59, "Pu": 1.27, "O": {"from": 0.08, "to": 0.21}}, "net_spin_moment_μB_per_formula_unit": 2.95}, "without_it_on_the_same_k_points": {"sizes_of_spin_moments_μB": {"Cr": 1.59, "Pu": 1.39, "O": {"from": 0.09, "to": 0.21}}, "net_spin_moment_μB_per_formula_unit": 3.0}, "list_of_orders": [{"order": "parallel spins", "energy_meV_per_magnetic_atom": 0}, {"order": "spins opposed in none of the Cr–Cr pairs at 3.46 Å, 1/4 of the Cr–Pu pairs at 3.66 Å and half of the Pu–Pu pairs at 3.88 Å", "energy_meV_per_magnetic_atom": 10.0}, {"order": "spins opposed in none of the Cr–Cr pairs at 3.46 Å, half of the Cr–Pu pairs at 3.66 Å and all of the Pu–Pu pairs at 3.88 Å", "energy_meV_per_magnetic_atom": 18.9}, {"order": "Cr opposed to Pu (spins opposed in none of the Cr–Cr pairs at 3.46 Å, all of the Cr–Pu pairs at 3.66 Å and none of the Pu–Pu pairs at 3.88 Å) (0.9 μB on Pu)", "energy_meV_per_magnetic_atom": 38}, {"order": "spins opposed in all of the Cr–Cr pairs at 3.46 Å, half of the Cr–Pu pairs at 3.66 Å and all of the Pu–Pu pairs at 3.88 Å", "energy_meV_per_magnetic_atom": 131}]}, "structure": {"cell": {"a": 6.929, "b": 7.752, "c": 10.286}, "sites": [["Cs", "4e", 0, 0.25, 0.6127], ["Cr", "4c", 0.25, 0.25, 0.25], ["Pu", "4a", 0, 0, 0], ["O", "4e", 0, 0.25, 0.2929], ["O", "4e", 0, 0.25, 0.9188], ["O", "16j", 0.2009, 0.071, 0.1222]], "relaxed_in": "r²SCAN", "starting_structure": "a calculated one from the Alexandria database"}, "ground_state": {"method": "r²SCAN", "program": "dft", "energy_above_hull_meV_per_atom": 179}, "notes_on_the_results": {"notes": ["By their coarse meshes of k-points, the list's energies can be several meV off.", "The pairs that O bridges at over 140° are Cr–O–Cr at 3.46 Å (151°).", "This is the lowest state found from 16 collinear starts. The list's distances and energies, per Cr or Pu atom, are from rougher runs with fewer k-points, on the structure relaxed from parallel spins. With the two compared states relaxed and with the full k-points, the best other state lies 7.4 meV per Cr or Pu atom higher. The list leaves out further states, from +20 up.", "It is a half-metal, with its gap in the minority spin. r²SCAN puts the filled 5f levels of plutonium too high and the empty ones too low, which can close a gap, and then makes its magnetic order and spin polarisation unreliable.", "Spin–orbit coupling takes the ground state's density of states at the Fermi level from 0.10 to 0.15 per eV per atom."]}}